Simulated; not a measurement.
{"formula": "NaSbTeO6", "space_group": "P-31c", "property": "Mössbauer parameters", "of": {"nucleus": "121Sb"}, "method": {"name": "r²SCAN", "program": "dft", "known_error": "In our tests its isomer shifts missed 16 measured ones by 0.5 mm/s on average, and its quadrupole couplings missed 83 measured ones of various elements, three of them Sb's, by 10% in the median."}, "notes": ["The parameters are for atoms at rest. Velocities are for the γ ray of 37.13 keV. The coupling is eQVzz, for the ground level's tabulated quadrupole moment Q of −543 mb (Stone, IAEA, INDC(NDS)-0833, 2021).", "The isomer shift is against InSb, from the density at the nucleus by a straight line that is fitted to the measured shifts of 16 sites. In our tests that line put InSb itself at +0.47 mm/s, and not at zero. How well it ranks similar crystals hasn't been tested.", "Spin–orbit coupling is left out, which can move the gradients at and beside Sb and Te. In our tests it moved some heavy elements' by next to nothing, and Bi's in Bi₂Se₃ by over half.", "The remaining notes are on the crystal's structure and ground state.", "The gap in r²SCAN is typically 20 to 30% too narrow, by our tests."], "structure": {"cell": {"a": 5.219, "c": 10.25}, "sites": [["Na", "2b", 0, 0, 0], ["Sb", "2c", "1/3", "2/3", 0.25], ["Te", "2d", "2/3", "1/3", 0.25], ["O", "12i", 0.0085, 0.3787, 0.6443]], "relaxed_in": "r²SCAN", "starting_structure": "a calculated one from the Alexandria database"}, "values": {"sites": {"Sb": {"isomer_shift_mm_per_s": 7.86, "quadrupole_coupling_mm_per_s": -2.64, "Vzz_1e21_V_per_m2": 6.01, "asymmetry": 0, "Vzz_axis": "along c"}}}, "ground_state": {"method": "r²SCAN", "program": "dft", "energy_above_hull_meV_per_atom": 0, "magnetic_order": "none"}, "notes_on_the_results": {"notes": ["By Löwdin's projections, Sb's valence shell holds 1.00 s and 1.75 p electrons, of which the p orbital along the axis of Vzz holds 0.57 electrons, and the two across it 0.59 each on average. These counts move charge from anions to cations, so they compare only between sites with like neighbours, and to about 0.03 electron. In our tests an imbalance of under 0.2 electron followed the gradient poorly. In a few test crystals an s electron was worth about −19 mm/s of shift, and a p electron +1."]}, "run_times": {"this_property": ["r²SCAN single point with electric field gradients (18 atoms, 196 k-points): 9 s on 4 vCPUs (AMD EPYC).", "r²SCAN single point (18 atoms, 196 k-points): 11 s on 4 vCPUs (AMD EPYC).", "Together these used 80 vCPU-seconds."]}}